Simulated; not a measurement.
{"formula": "Tl3AcSc2Te6", "space_group": "C2/m", "property": "Bader charges", "method": {"name": "r²SCAN+rVV10, with Bader's analysis of the density", "program": "our DFT code", "known_error": "In our tests on over 100 crystals, our DFT code's and VASP's mean charges of an element differed by 0.01 e in the median, and by about 0.3 e at most, in perchlorates, where our DFT code's match a calculation with all the electrons."}, "notes": ["A Bader charge is not an oxidation state: in a salt it's usually smaller, and in an alloy it also counts how the atoms share the space.", "Our own script averages the atoms' charges, and gives any maximum of the density on a bond between two like atoms of a non-metal or metalloid to those atoms.", "The values leave out spin–orbit coupling.", "The remaining notes are on the crystal's structure and ground state.", "Without spin–orbit coupling, a narrow gap in r²SCAN+rVV10 of a compound of Sb, Te, Hg or Tl can be too wide as well as too narrow.", "With spin–orbit coupling a gap in r²SCAN+rVV10 is usually too narrow, so it needn't be nearer the real one than the gap without."], "structure": {"cell": {"a": 7.68, "b": 13.216, "c": 8.42, "beta": 107.6}, "sites": [["Tl", "2a", 0, 0, 0], ["Tl", "4g", 0, 0.3451, 0], ["Sc", "4h", 0, 0.1679, 0.5], ["Ac", "2d", 0, 0.5, 0.5], ["Te", "4i", 0.2033, 0, 0.7059], ["Te", "8j", 0.2453, 0.1824, 0.2836]], "relaxed_in": "r²SCAN+rVV10", "starting_structure": "a calculated one from the Alexandria database"}, "values": {"mean_charges_e": {"Tl": 0.48, "Sc": 1.7, "Ac": 1.88, "Te": -1.12}, "mean_basin_volumes_Å3": {"Tl": 32.2, "Sc": 12.3, "Ac": 26.9, "Te": 43.2}}, "ground_state": {"method": "r²SCAN+rVV10", "program": "our DFT code", "energy_above_hull_meV_per_atom": 34, "magnetic_order": "none"}, "run_times": {"this_property": ["Our DFT code, r²SCAN+rVV10 single point with Bader charges (12 atoms, 100 k-points): 10 s on 16 vCPUs (AMD EPYC)."]}}